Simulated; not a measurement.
{"formula": "BaYCuSe3", "space_group": "Cmcm", "property": "orbital make-up of the electronic states", "method": {"name": "r²SCAN+rVV10, with Löwdin's projections of the states", "program": "our DFT code", "known_error": "In our tests on 61 crystals, our DFT code and VASP agreed within 0.05 eV on a centre and 1 point on a share nine times in ten, but another choice of orbitals often changes a share by 10 to 60% of itself, and typically moves a centre by 0.1 eV, or by 0.3 for an early metal's d and 0.7 for a metal's p."}, "notes": ["Our DFT code projects the states on free atoms' orbitals, made orthogonal by Löwdin's method, and our own script averages over energy, so counts and shares are approximate.", "A shell's centre is the mean energy of the middle 80% of its filled states, over all its element's atoms, and its marks are the means around their 10% and 90% points. Its count includes its share of the bonds, so a formally empty shell has one too.", "Energies are from the valence-band top, and states are counted down to −12 eV, or −17 for Ba 5p, Y 4d and Se 4p. A shell may have gaps between its marks, so its centre is a mean and needn't be a level. Weight in a distant band can pull a mark far out, and the centre too.", "The shares of the highest filled and the lowest empty state are means over any states that are degenerate with them. Those within 0.3 eV can differ, since a flatter band nearby can outweigh that state.", "The rest of the states lies in shells that aren't named, such as most elements' outer s, or in no orbital, as between the atoms. Most metals' empty p shells aren't projected on, so their neighbours' counts and shares take in part of that weight.", "The empty d shell of Ba is projected on for the shares, and not for the counts.", "The d shells of Ba and Y are wide enough to take in part of the neighbours' states, so their weight in the filled states can be too high.", "These states are calculated without spin–orbit coupling, which would split Ba 5p and Se 4p.", "The remaining notes are on the crystal's structure and ground state.", "r²SCAN+rVV10 puts Cu's and Ag's filled d levels too high, so such a compound's gap is typically 0.6 to 1.1 eV too narrow, and can close."], "structure": {"cell": {"a": 4.148, "b": 13.908, "c": 10.591}, "sites": [["Ba", "4c", 0, 0.2538, 0.25], ["Y", "4a", 0, 0, 0], ["Cu", "4c", 0, 0.5329, 0.25], ["Se", "4c", 0, 0.9321, 0.25], ["Se", "8f", 0, 0.3649, 0.5617]], "relaxed_in": "r²SCAN+rVV10", "starting_structure": "a calculated one from the Open Quantum Materials Database"}, "values": {"filled_shells": {"Ba 5p": {"electrons_per_atom": 6.0, "centre_eV": -13.08, "lower_mark_eV": -13.9, "upper_mark_eV": -12.2}, "Y 4d": {"electrons_per_atom": 1.9, "centre_eV": null, "lower_mark_eV": null, "upper_mark_eV": -1.1}, "Cu 3d": {"electrons_per_atom": 9.8, "centre_eV": -1.85, "lower_mark_eV": -3.2, "upper_mark_eV": -0.7}, "Se 4p": {"electrons_per_atom": 5.0, "centre_eV": -2.73, "lower_mark_eV": -4.3, "upper_mark_eV": -0.8}}, "shares_within_0.3_eV_of_the_valence_band_top_percent": {"Se 4p": 58, "Cu 3d": 36, "Ba 5d": 2, "Y 4d": 2, "the rest": 2}, "shares_within_0.3_eV_of_the_conduction_band_bottom_percent": {"Y 4d": 47, "Ba 5d": 36, "Se 4p": 6, "Cu 3d": 5, "the rest": 6}, "shares_of_the_highest_filled_state_percent": {"Se 4p": 64, "Cu 3d": 34, "Ba 5d": 1, "the rest": 1}, "shares_of_the_lowest_empty_state_percent": {"Y 4d": 46, "Ba 5d": 37, "Cu 3d": 6, "Se 4p": 5, "the rest": 6}}, "ground_state": {"method": "r²SCAN+rVV10", "program": "our DFT code", "energy_above_hull_meV_per_atom": 0, "magnetic_order": "none"}, "notes_on_the_results": {"notes": ["Part of Y 4d lies far down, among the s bands, which pull its lower mark down to −11.6 eV, and can pull its centre too, which comes out at −3.60 eV, so neither is given as a value.", "The highest energy at which Ba 5p holds most of the states is −12.63 eV, with no empty range between that and the next filled states.", "The remaining notes are on the crystal's structure and ground state.", "The crystal's relaxation began in space group Pnma with 24 atoms in the primitive cell, and ended within 0.03 Å of the higher symmetry of space group Cmcm."]}, "run_times": {"this_property": ["Our DFT code, r²SCAN+rVV10 single point with density of states, 2 runs (12 atoms, 147 k-points, 1,176-point k-mesh for the density of states): 39 to 66 s each on 16 vCPUs.", "Of these, the runs added for the analysis of the shells (methods run: r²SCAN+rVV10) used 10 vCPU-minutes.", "Of these, the runs added for the analysis of the band edges (methods run: r²SCAN+rVV10) used 18 vCPU-minutes.", "A calculation may also rest on runs that weren't added for it."]}}